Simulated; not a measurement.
{"formula": "InICl2", "space_group": "P-1", "property": "spin–orbit splittings at the band edges", "method": {"name": "r²SCAN with spin–orbit coupling", "program": "dft", "known_error": "In our tests on 11 semiconductors with no atom heavier than tellurium, r²SCAN's split-off energies were typically 5% under the measured ones (in Carrier and Wei, arXiv:cond-mat/0403409), while its gaps are usually too narrow, and its spin splittings have had only one test against measurement (Sakano et al., arXiv:1205.3005)."}, "notes": ["The bands, and so the gap, were made self-consistent with spin–orbit coupling, with no atom moved.", "The crystal has an inversion, which with time reversal keeps every level twofold, so no band's spins are split.", "Coordinates of k are in the reciprocal axes of the conventional cell.", "The remaining notes are on the crystal's structure and ground state.", "The gap of a halide in r²SCAN+rVV10 is typically 25 to 35% too narrow, by our tests.", "With spin–orbit coupling a gap in r²SCAN+rVV10 is usually too narrow, so it needn't be nearer the real one than the gap without."], "structure": {"cell": {"a": 6.438, "b": 6.844, "c": 7.553, "alpha": 62.76, "beta": 65.23, "gamma": 62.14}, "sites": [["In", "2i", 0.1676, 0.1652, -0.0004], ["I", "2i", 0.2507, 0.5984, 0.7362], ["Cl", "2i", 0.0703, 0.7871, 0.2242], ["Cl", "2i", 0.4427, 0.0539, 0.2199]], "relaxed_in": "r²SCAN+rVV10", "starting_structure": "a calculated one from the Open Quantum Materials Database"}, "values": {"r²SCAN_gap_without_the_coupling_eV": 2.96, "r²SCAN_gap_with_the_coupling_eV": 2.81, "valence_top_at": "Γ", "conduction_bottom_at": "near k = (0.54, 0.13, 0.02)", "valence_spin_splitting_meV": 0, "valence_spin_splitting_coefficient_α_eV_Å": 0, "conduction_spin_splitting_meV": 0, "conduction_spin_splitting_coefficient_α_eV_Å": 0}, "ground_state": {"method": "r²SCAN+rVV10", "program": "dft", "energy_above_hull_meV_per_atom": 9, "magnetic_order": "none"}, "notes_on_the_results": {"notes": ["Without the coupling, neither edge is a threefold level that lies clear of the other bands, so no split-off energy is given."]}, "run_times": {"this_property": ["r²SCAN single point (8 atoms, 48 k-points): 17 s on 4 vCPUs (Intel Xeon).", "r²SCAN single point (8 atoms, 180 k-points): 20 s on 16 vCPUs (Intel Xeon).", "r²SCAN single point with band energies (8 atoms, 48 k-points, bands at 155 k-points): 13 s on 16 vCPUs (Intel Xeon).", "r²SCAN single point with band energies, 3 runs (8 atoms, 48 k-points): from 12 s (bands at 15 k-points) to 32 s (bands at 75 k-points) on 4 vCPUs (Intel Xeon), summing to 63 s.", "r²SCAN+SOC single point with band energies (8 atoms, 48 k-points, with a search for the band edges over many further k-points): 19 s on 16 vCPUs (Intel Xeon).", "Together these used 19 vCPU-minutes."]}}